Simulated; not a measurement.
{"formula": "CsPd2F5", "space_group": "Imma", "property": "magnetic ground state among collinear orders", "method": {"name": "r²SCAN", "program": "dft", "known_error": "On insulators without a U in our tests, it told rightly whether a magnet has a net moment or is an antiferromagnet in 124 of 135, missed measured ordered moments by 0.4 μB on average, and gave an order to 9 of 22 that really have none. Its competing phases and elements may have used one too. Put on one zero, their energies agreed within 0.13 meV per atom in nine of ten, but about one magnetic run in fifty ended in another state."}, "notes": ["The moments are spins alone, and a site's is that within a sphere whose radius is about 0.4 of its atom's shortest bond.", "A label such as Pd1 counts that element's sites, in the structure's order."], "caution": "Some of these results are doubtful; see the notes after them.", "values": {"magnetic_order": "antiferromagnetic", "kind_of_order_is_decided_in_this_method": true, "net_moment_μB_per_formula_unit": 0.0, "site_moments_μB": {"Pd1": [1.35, -1.35], "F2": [0.06, -0.06]}, "list_of_orders": [{"order": "the ground state's order (spins opposed in all of the Pd1–Pd1 pairs at 3.94 Å, all at 6.28 Å and none at 6.50 Å)", "energy_meV_per_magnetic_atom": -23}, {"order": "spins opposed in all of the Pd1–Pd1 pairs at 3.94 Å, half at 6.28 Å and all at 6.50 Å", "energy_meV_per_magnetic_atom": -19.2}, {"order": "spins opposed in all of the Pd1–Pd1 pairs at 3.94 Å, none at 6.28 Å and none at 6.50 Å", "energy_meV_per_magnetic_atom": -14.4}, {"order": "spins opposed in half of the Pd1–Pd1 pairs at 3.94 Å, half at 6.28 Å and all at 6.50 Å", "energy_meV_per_magnetic_atom": -7.9}, {"order": "parallel spins", "energy_meV_per_magnetic_atom": 0}]}, "structure": {"cell": {"a": 6.47, "b": 7.925, "c": 10.732}, "sites": [["Cs", "4e", 0, 0.25, 0.6105], ["Pd", "4a", 0, 0, 0], ["Pd", "4c", 0.25, 0.25, 0.25], ["F", "4e", 0, 0.25, 0.9174], ["F", "16j", 0.2542, 0.0736, 0.1204]], "relaxed_in": "r²SCAN", "starting_structure": "a measured one from the Crystallography Open Database"}, "measured": ["The measured magnetic order is antiferromagnetic, with a weak ferromagnetic component, at 4 K, by neutron diffraction, on a powder (Ruchaud et al., Zeitschrift für Anorganische und Allgemeine Chemie, 1995).", "A real order can be non-collinear, or repeat over a longer distance than any of the few arrangements that are calculated."], "ground_state": {"method": "r²SCAN", "program": "dft", "energy_above_hull_meV_per_atom": 0}, "notes_on_the_results": {"notes": ["By their coarse meshes of k-points, the list's energies can be several meV off.", "Spins are opposed in all of the Pd1–Pd1 pairs at 3.96 Å. The spins form alternating (011) layers, 3.2 Å apart.", "This is the lowest state found from nine collinear starts. The list's distances and energies, per magnetic atom, are from rougher runs with fewer k-points, on the structure relaxed from parallel spins. With the two compared states relaxed and with the full k-points, this state lies 26 meV per magnetic atom below parallel spins. The list leaves out further states, from −3.1 up. The atoms that count as magnetic here are half of the Pd.", "Without a U, the gap in r²SCAN of a compound with moments on an open d shell can be several times too narrow."]}}